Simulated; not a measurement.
{"material": "TaCo₂ on BeTe(001)", "family": "metallic compounds on III–V and II–VI semiconductors", "design": {"semiconductor": "BeTe", "face": "(001)", "contact": "TaCo2"}, "method": "Our DFT code. The contact is strained by up to 7% to fit the semiconductor's face, in up to eight orientations. For each, the learned potential PET-MAD searches where the two crystals end and how their outer atoms lie. Cells are ranked by its interface energy plus its energy for straining 1 nm of the contact. The lowest four, of those within 0.4 J/m² of the lowest, are relaxed in r²SCAN with PAW at 480 eV. Each alternates semiconductor and contact, with no vacuum and two interfaces, which are searched separately. Unless the face is polar, its barrier is the mean of the two. The electrostatic potential in the semiconductor's middle places the bulk's HSE06 band edges against r²SCAN's Fermi level, and the result is the mean over the cells. A cell's k-mesh is shifted to leave out the zone's centre and its other high-symmetry points, so that r²SCAN's narrow gap holds the Fermi level back less. VASP supplied the edges' small steps from the k-mesh to the true extrema, and the valence edge's rise by spin–orbit coupling.", "check_against_measurements": {"summary": "This method failed its comparison with measurements on such contacts. Against 47 published barriers of cleanly laid contacts on III–V crystals, nearly all pure metals and two on an antimony-covered face, it was 0.30 eV off (root mean square), and 0.19 eV too low on average. The difference between two contacts on one crystal was 0.22 eV off, which is worse than the 0.17 eV of predicting none, though the difference between two semiconductors under one metal did beat that. These compounds, the ordered alloys and interface energies are unchecked. So these values are this method's, and aren't known to be a real contact's.", "properties": {}}, "no_result": "2 of its 2 cells gave no result, as their electrons didn't reach self-consistency, their distances or energies were impossible, or their runs were lost.", "run_times": ["structure search with the learned potential PET-MAD, 3 runs (177 to 212 atoms): 1,078 to 1,138 s each on 16 vCPUs (AMD EPYC).", "r²SCAN relaxation in our DFT code (212 atoms): 7,278 s on 60 vCPUs (AMD EPYC).", "a step, with no result: 17,078 s on 60 vCPUs (Intel Xeon).", "r²SCAN relaxation in our DFT code, with no result: 4,865 s on 60 vCPUs (AMD EPYC)."]}